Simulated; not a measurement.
{"formula": "Ag3PO4", "space_group": "I-42m", "property": "Seebeck coefficient against doping and temperature", "of": {"carriers": "electrons"}, "method": {"name": "Boltzmann equation at a constant relaxation time, on HSE06's bands with spin–orbit coupling, as our own script fitted them to its levels and r²SCAN's", "program": "The DFT code and BoltzTraP2 26.3.1", "known_error": "In our tests on 16 doped crystals with gaps under 1 eV in r²SCAN, it missed 66 measured coefficients by 20 μV/K in the median, and nine in ten by under 70."}, "notes": ["BoltzTraP2 interpolated the bands from 135 k-points that symmetry leaves distinct, and misses further points near the edges by about 1 meV.", "Each mass is that of one parabolic band with as many electrons and the same conductivity or Seebeck coefficient.", "The values without an axis are for grains of all orientations side by side.", "While one sign of carrier conducts, the coefficient depends on how the relaxation time changes with energy, and not on its length. The second set of values has scattering in proportion to the density of states, which in doped crystals missed measurements by more, nearly always falling short, and sometimes had the wrong sign.", "The highest power factor is sought among the dopings of 10¹⁷ to 10²¹ per cm³ that give the coefficient the carriers' own sign, and leave the Fermi level within 0.5 eV of the gap.", "Doping only moves the Fermi level in the static crystal's bands, which is crude at 10²¹ per cm³. Phonon drag and polarons are left out, and whether the crystal can be so doped or so heated isn't calculated.", "The remaining notes are on the crystal's structure and ground state.", "r²SCAN puts Cu's and Ag's filled d levels too high, so such a compound's gap is typically 0.8 to 1.5 eV too narrow, and can close."], "caution": "Some of these results are doubtful; see the notes after them.", "values": {"net_doping_per_cm3": [1e+18, 1e+19, 1e+20, 1e+21], "seebeck_coefficient_microvolt_per_K": {"300 K": [-383, -194, -59, null], "600 K": [-473, -278, -109, null], "900 K": [-526, -330, -149, null]}, "seebeck_coefficient_with_scattering_by_density_of_states_microvolt_per_K": {"300 K": [-334, -153, -37, null], "600 K": [-424, -232, -75, null], "900 K": [-476, -281, -108, null]}, "seebeck_coefficient_by_axis_microvolt_per_K": {"a": {"300 K": [-383, -194, -59, null], "600 K": [-472, -278, -109, null], "900 K": [-526, -330, -149, null]}, "c": {"300 K": [-383, -194, -59, null], "600 K": [-473, -278, -110, null], "900 K": [-526, -330, -150, null]}}, "conductivity_over_relaxation_time_1e18_per_ohm_m_s": {"300 K": [0.066, 0.65, 6.2, null], "600 K": [0.064, 0.64, 6.2, null], "900 K": [0.063, 0.62, 6.0, null]}, "conductivity_over_relaxation_time_by_axis_1e18_per_ohm_m_s": {"a": {"300 K": [0.067, 0.67, 6.4, null], "600 K": [0.065, 0.65, 6.3, null], "900 K": [0.064, 0.63, 6.2, null]}, "c": {"300 K": [0.063, 0.63, 6.0, null], "600 K": [0.062, 0.61, 5.9, null], "900 K": [0.06, 0.6, 5.8, null]}}, "undoped_seebeck_coefficient_microvolt_per_K": {"900 K": -584}, "undoped_seebeck_coefficient_with_scattering_by_density_of_states_microvolt_per_K": {"900 K": -915}, "undoped_seebeck_coefficient_by_axis_microvolt_per_K": {"a": {"900 K": -472}, "c": {"900 K": -877}}, "undoped_conductivity_over_relaxation_time_1e18_per_ohm_m_s": {"900 K": 0.00038}, "undoped_conductivity_over_relaxation_time_by_axis_1e18_per_ohm_m_s": {"a": {"900 K": 0.00041}, "c": {"900 K": 0.00032}}, "undoped_carriers_of_each_sign_per_cm3": {"900 K": 5000000000000000.0}, "fermi_level_above_the_conduction_band_bottom_eV": {"300 K": [-0.05, 0.02, 0.18, null], "600 K": [-0.15, -0.03, 0.17, null], "900 K": [-0.28, -0.09, 0.14, null]}, "conductivity_mass_in_electron_masses": {"300 K": [0.43, 0.43, 0.45, null], "600 K": [0.44, 0.44, 0.46, null], "900 K": [0.45, 0.45, 0.47, null]}, "seebeck_mass_in_electron_masses": {"300 K": [0.42, 0.42, 0.43, null], "600 K": [0.43, 0.43, 0.43, null], "900 K": [0.43, 0.43, 0.44, null]}, "highest_power_factor_over_relaxation_time_1e10_W_per_m_K2_s": {"300 K": 2.7, "600 K": 7.5, "900 K": 14}, "doping_at_that_power_factor_per_cm3": {"300 K": 2e+19, "600 K": 7e+19, "900 K": 1e+20}, "seebeck_coefficient_at_that_power_factor_microvolt_per_K": {"300 K": -134, "600 K": -133, "900 K": -134}, "gap_of_these_bands_eV": 1.64}, "structure": {"cell": {"a": 4.874, "c": 9.634}, "sites": [["Ag", "2a", 0, 0, 0], ["Ag", "4d", 0, 0.5, 0.25], ["P", "2b", 0, 0, 0.5], ["O", "8i", 0.1831, 0.1831, 0.4074]], "relaxed_in": "r²SCAN", "starting_structure": "a calculated one from the Open Quantum Materials Database"}, "ground_state": {"method": "r²SCAN", "program": "dft", "energy_above_hull_meV_per_atom": 35, "magnetic_order": "none"}, "notes_on_the_results": {"notes": ["The bands are r²SCAN's, corrected by a fit to HSE06's own levels at 56 k-points. Near the edges the fit misses a point that is left out of it by about 1 meV, on average.", "The bands have a gap of 1.64 eV, against a gap of 0.42 eV in r²SCAN with spin–orbit coupling.", "Within 0.3 eV of their bottom, the conduction bands have minima at Γ (one valley).", "The undoped values hang on the gap, and the coefficient above all on the assumption that electrons and holes have the same relaxation time. At 900 K they hold only for a perfect crystal, since a real one's defects can outnumber so few carriers. At 900 K the coefficient can be tens of μV/K off, since the sums count no state over 18 kT from the Fermi level. At 300 and 600 K the gap is too wide for the sums to give them.", "A null Seebeck coefficient at one doping is where the Fermi level would lie over 0.5 eV beyond the gap, which wasn't calculated.", "The remaining notes are on the crystal's structure and ground state.", "The crystal lies 35 meV per atom above another structure of this formula, one built by analogy with a form of Ag₃VO₄, in space group C2/c.", "Another structure of this formula, a measured one (COD 1007043) in space group P-43n, lies 23 meV per atom below the crystal."]}, "run_times": {"this_property": ["r²SCAN+SOC single point with band energies, 2 runs (8 atoms, 147 k-points): 14 s (bands at 48 k-points) and 19 s (bands at 110 k-points) on 16 vCPUs (Intel Xeon).", "r²SCAN+SOC single point with band energies, 2 runs (8 atoms, 147 k-points): 19 s (bands at 8 k-points) and 21 s (bands at 17 k-points) on 4 vCPUs (Intel Xeon).", "Gaussian-process model of a hybrid's correction to the bands, 3 runs: 1 to 2 s each on 4 vCPUs (AMD EPYC), summing to 4 s.", "HSE06+SOC single point with band energies, 2 runs (8 atoms, 32 k-points, light settings): 55 s (bands at 20 k-points) and 80 s (bands at 28 k-points) on 16 vCPUs.", "BoltzTraP2, band interpolation and Boltzmann transport (8 atoms, 12 bands, 135 irreducible k-points): 6 s on 4 vCPUs (AMD EPYC).", "BoltzTraP2, band interpolation and search for valleys (8 atoms, 12 bands, 135 irreducible k-points): 2 s on 4 vCPUs (AMD EPYC).", "Together these used 48 vCPU-minutes."]}}